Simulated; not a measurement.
{"series": "on hydroxylated anatase TiO₂(001), with 4.7 terminal OH per nm²: Ti(C₅Me₅)(OMe)₃ loses one OMe after another, the first as it arrives from the gas", "what_changes": "the number of ligands already lost", "about": "These values are gathered from the members' own records, and the series may have further members that aren't given here. A pair of members is compared in the methods that have both. The methods disagree on it if two put it in opposite orders, each by more than any stated margin, and it's otherwise too close to tell if one is within that margin. Signs are counted likewise. A percentage is null where the mean size is within the margin. Agreement between methods doesn't show that they're right.", "quantities": [{"quantity": "the barrier from the lowest earlier minimum on the surface to the saddle, in eV", "methods_and_checks": ["Plane-wave PAW DFT on slabs in the DFT code, with no zero-point terms. A learned potential proposed the structures, r²SCAN+rVV10 converged them, and any other method is a single point on those. This sort of step missed our check against measurements. Against 4 measured apparent activation energies, of silanes with silica's OH and of water with Al–CH₃, with zero-point terms added, r²SCAN+rVV10 was off by 0.27 eV on average (31% of their mean size), and too low in 2. On the same structures the error was 0.26 eV (30%) in HSE06-D3(BJ), 0.28 eV (33%) in rev-vdW-DF2, 0.48 eV (56%) in RPBE. Of 5 differences over 0.3 eV between those cases, r²SCAN+rVV10 had the right sign in 3, and was off by 0.45 eV (55%) on average. One reference was measured in supercritical CO₂, and one is our slope through two measured rates. No barrier of a metal precursor, or on a nitride, was checked. As a rough test of energies, one molecule's ligand exchanges in r²SCAN+rVV10 released this share of a whole cycle's measured heat, which includes the film's condensation: 72% for Al₂O₃. RPBE has no dispersion term, so can put a state that dispersion binds, as it does a large adsorbed molecule, far too high. The methods' agreement is therefore also counted without it."], "members": [{"member": "0", "note": "Its own record lists a doubt.", "r²SCAN+rVV10": 0.36, "HSE06-D3(BJ)": 0.54, "rev-vdW-DF2": 0.51, "RPBE": 1.04}, {"member": "1", "note": "Its own record lists a doubt.", "r²SCAN+rVV10": 0.45, "HSE06-D3(BJ)": 0.46, "rev-vdW-DF2": 0.43, "RPBE": 0.53, "ωB97M-V": 0.46}], "agreement": {"margin": 0.03, "all methods but RPBE": {"on_each_member's_sign": {"agree": 2, "disagree": 0}, "on_each_pair's_order": {"agree": 0, "disagree": 1}}, "all methods": {"on_each_member's_sign": {"agree": 2, "disagree": 0}, "on_each_pair's_order": {"agree": 0, "disagree": 1}}, "HSE06-D3(BJ) against r²SCAN+rVV10": {"on_each_member's_sign": {"agree": 2, "disagree": 0}, "on_each_pair's_order": {"agree": 0, "disagree": 1}, "mean_difference": 0.095, "mean_absolute_difference_as_percent_of_the_mean_size": 23.5, "mean_absolute_difference_in_changes_between_members_as_percent_of_their_mean_size": 188.9}, "rev-vdW-DF2 against r²SCAN+rVV10": {"on_each_member's_sign": {"agree": 2, "disagree": 0}, "on_each_pair's_order": {"agree": 0, "disagree": 1}, "mean_difference": 0.065, "mean_absolute_difference_as_percent_of_the_mean_size": 21.0, "mean_absolute_difference_in_changes_between_members_as_percent_of_their_mean_size": 188.9}, "RPBE against r²SCAN+rVV10": {"on_each_member's_sign": {"agree": 2, "disagree": 0}, "on_each_pair's_order": {"agree": 0, "disagree": 1}, "mean_difference": 0.38, "mean_absolute_difference_as_percent_of_the_mean_size": 93.8, "mean_absolute_difference_in_changes_between_members_as_percent_of_their_mean_size": 666.7}}}, {"quantity": "the largest rise on the whole way from the reactants to the products, any desorption included, in eV", "methods_and_checks": ["Plane-wave PAW DFT on slabs in the DFT code, with no zero-point terms. A learned potential proposed the structures, r²SCAN+rVV10 converged them, and any other method is a single point on those. This sort of step missed our check against measurements. Against 4 measured apparent activation energies, of silanes with silica's OH and of water with Al–CH₃, with zero-point terms added, r²SCAN+rVV10 was off by 0.27 eV on average (31% of their mean size), and too low in 2. On the same structures the error was 0.26 eV (30%) in HSE06-D3(BJ), 0.28 eV (33%) in rev-vdW-DF2, 0.48 eV (56%) in RPBE. Of 5 differences over 0.3 eV between those cases, r²SCAN+rVV10 had the right sign in 3, and was off by 0.45 eV (55%) on average. One reference was measured in supercritical CO₂, and one is our slope through two measured rates. No barrier of a metal precursor, or on a nitride, was checked. As a rough test of energies, one molecule's ligand exchanges in r²SCAN+rVV10 released this share of a whole cycle's measured heat, which includes the film's condensation: 72% for Al₂O₃. RPBE has no dispersion term, so can put a state that dispersion binds, as it does a large adsorbed molecule, far too high. The methods' agreement is therefore also counted without it."], "members": [{"member": "0", "note": "Its own record lists a doubt.", "r²SCAN+rVV10": 0.85, "HSE06-D3(BJ)": 0.83, "rev-vdW-DF2": 0.85, "RPBE": 1.07}, {"member": "1", "note": "Its own record lists a doubt.", "r²SCAN+rVV10": 0.59, "HSE06-D3(BJ)": 0.48, "rev-vdW-DF2": 0.55, "RPBE": 0.53, "ωB97M-V": 0.6}], "agreement": {"margin": 0.03, "all methods but RPBE": {"on_each_member's_sign": {"agree": 2, "disagree": 0}, "on_each_pair's_order": {"agree": 1, "disagree": 0}}, "all methods": {"on_each_member's_sign": {"agree": 2, "disagree": 0}, "on_each_pair's_order": {"agree": 1, "disagree": 0}}, "HSE06-D3(BJ) against r²SCAN+rVV10": {"on_each_member's_sign": {"agree": 2, "disagree": 0}, "on_each_pair's_order": {"agree": 1, "disagree": 0}, "mean_difference": -0.065, "mean_absolute_difference_as_percent_of_the_mean_size": 9.0, "mean_absolute_difference_in_changes_between_members_as_percent_of_their_mean_size": 34.6}, "rev-vdW-DF2 against r²SCAN+rVV10": {"on_each_member's_sign": {"agree": 2, "disagree": 0}, "on_each_pair's_order": {"agree": 1, "disagree": 0}, "mean_difference": -0.02, "mean_absolute_difference_as_percent_of_the_mean_size": 2.8, "mean_absolute_difference_in_changes_between_members_as_percent_of_their_mean_size": 15.4}, "RPBE against r²SCAN+rVV10": {"on_each_member's_sign": {"agree": 2, "disagree": 0}, "on_each_pair's_order": {"agree": 1, "disagree": 0}, "mean_difference": 0.08, "mean_absolute_difference_as_percent_of_the_mean_size": 19.4, "mean_absolute_difference_in_changes_between_members_as_percent_of_their_mean_size": 107.7}}}, {"quantity": "the reaction energy, in eV", "methods_and_checks": ["Plane-wave PAW DFT on slabs in the DFT code, with no zero-point terms. A learned potential proposed the structures, r²SCAN+rVV10 converged them, and any other method is a single point on those. This sort of step missed our check against measurements. Against 4 measured apparent activation energies, of silanes with silica's OH and of water with Al–CH₃, with zero-point terms added, r²SCAN+rVV10 was off by 0.27 eV on average (31% of their mean size), and too low in 2. On the same structures the error was 0.26 eV (30%) in HSE06-D3(BJ), 0.28 eV (33%) in rev-vdW-DF2, 0.48 eV (56%) in RPBE. Of 5 differences over 0.3 eV between those cases, r²SCAN+rVV10 had the right sign in 3, and was off by 0.45 eV (55%) on average. One reference was measured in supercritical CO₂, and one is our slope through two measured rates. No barrier of a metal precursor, or on a nitride, was checked. As a rough test of energies, one molecule's ligand exchanges in r²SCAN+rVV10 released this share of a whole cycle's measured heat, which includes the film's condensation: 72% for Al₂O₃. RPBE has no dispersion term, so can put a state that dispersion binds, as it does a large adsorbed molecule, far too high. The methods' agreement is therefore also counted without it."], "members": [{"member": "0", "note": "Its own record lists a doubt.", "r²SCAN+rVV10": -1.02, "HSE06-D3(BJ)": -1.2, "rev-vdW-DF2": -0.8, "RPBE": 0.35}, {"member": "1", "note": "Its own record lists a doubt.", "r²SCAN+rVV10": 0.41, "HSE06-D3(BJ)": 0.33, "rev-vdW-DF2": 0.34, "RPBE": -0.06, "ωB97M-V": 0.36}], "agreement": {"margin": 0.03, "all methods but RPBE": {"on_each_member's_sign": {"agree": 2, "disagree": 0}, "on_each_pair's_order": {"agree": 1, "disagree": 0}}, "all methods": {"on_each_member's_sign": {"agree": 0, "disagree": 2}, "on_each_pair's_order": {"agree": 0, "disagree": 1}}, "HSE06-D3(BJ) against r²SCAN+rVV10": {"on_each_member's_sign": {"agree": 2, "disagree": 0}, "on_each_pair's_order": {"agree": 1, "disagree": 0}, "mean_difference": -0.13, "mean_absolute_difference_as_percent_of_the_mean_size": 18.2, "mean_absolute_difference_in_changes_between_members_as_percent_of_their_mean_size": 7.0}, "rev-vdW-DF2 against r²SCAN+rVV10": {"on_each_member's_sign": {"agree": 2, "disagree": 0}, "on_each_pair's_order": {"agree": 1, "disagree": 0}, "mean_difference": 0.075, "mean_absolute_difference_as_percent_of_the_mean_size": 20.3, "mean_absolute_difference_in_changes_between_members_as_percent_of_their_mean_size": 20.3}, "RPBE against r²SCAN+rVV10": {"on_each_member's_sign": {"agree": 0, "disagree": 2}, "on_each_pair's_order": {"agree": 0, "disagree": 1}, "mean_difference": 0.45, "mean_absolute_difference_as_percent_of_the_mean_size": 128.7, "mean_absolute_difference_in_changes_between_members_as_percent_of_their_mean_size": 128.7}}}]}